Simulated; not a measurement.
{"formula": "MgTi2NiPt2Zn2", "space_group": "P-4m2", "property": "orbital make-up of the electronic states", "method": {"name": "r²SCAN, with Löwdin's projections of the states", "program": "our DFT code", "known_error": "In our tests on 61 crystals, our DFT code and VASP agreed within 0.05 eV on a centre and 1 point on a share nine times in ten, but another choice of orbitals often changes a share by 10 to 60% of itself, and typically moves a centre by 0.1 eV, or by 0.3 for an early metal's d and 0.7 for a metal's p."}, "notes": ["Our DFT code projects the states on free atoms' orbitals, made orthogonal by Löwdin's method, and our own script averages over energy, so counts and shares are approximate.", "A shell's centre is the mean energy of the middle 80% of its filled states, over all its element's atoms, and its marks are the means around their 10% and 90% points. Its count includes its share of the bonds, so a formally empty shell has one too.", "In our tests against measurement (in arXiv:1505.05245 and arXiv:2007.11150), r²SCAN put the d states of Zn and Cd 1.6 to 3.2 eV too high.", "Energies are from the Fermi level, and states are counted down to −12 eV, or −17 for Ti 3d and Zn 3d. A shell may have gaps between its marks, so its centre is a mean and needn't be a level. Weight in a distant band can pull a mark far out, and the centre too.", "Densities of states are of both spins, and are converged to about 5%, except beside narrow peaks and in dips. Those at the Fermi level are averaged over about 0.1 eV, so beside a steep edge they take in its tail.", "The rest of the states lies in shells that aren't named, such as most elements' outer s, or in no orbital, as between the atoms. Most metals' empty p shells aren't projected on, so their neighbours' counts and shares take in part of that weight.", "These states are calculated without spin–orbit coupling, which would split Pt 5d."], "caution": "The crystal's structure or ground state is in some doubt; see the notes after the results.", "values": {"filled_shells": {"Ti 3d": {"electrons_per_atom": 3.1, "centre_eV": -2.17, "lower_mark_eV": -5.3, "upper_mark_eV": -0.3}, "Ni 3d": {"electrons_per_atom": 8.8, "centre_eV": -2.31, "lower_mark_eV": -3.7, "upper_mark_eV": -1.1}, "Pt 5d": {"electrons_per_atom": 9.0, "centre_eV": -4.09, "lower_mark_eV": -5.8, "upper_mark_eV": -2.6}, "Zn 3d": {"electrons_per_atom": 10.0, "centre_eV": -7.4, "lower_mark_eV": -7.6, "upper_mark_eV": -6.7}}, "states_at_the_fermi_level_per_eV_per_atom": 0.28, "mean_states_per_eV_per_atom_in_ranges_from_the_fermi_level": {"−1.5 to 0 eV": 0.56, "−0.3 to 0 eV": 0.42, "0 to 0.3 eV": 0.42, "0 to 1.5 eV": 0.76}, "shares_at_the_fermi_level_percent": {"Ti 3d": 44, "Ni 3d": 26, "Pt 5d": 11, "the rest": 19}, "states_at_the_fermi_level_per_eV_per_atom_of_its_element": {"Ti 3d": 0.49, "Ni 3d": 0.57, "Pt 5d": 0.12, "Zn 3d": 0.004}}, "structure": {"cell": {"a": 4.314, "c": 6.241}, "sites": [["Mg", "1a", 0, 0, 0], ["Ti", "2g", 0, 0.5, 0.2684], ["Ni", "1c", 0.5, 0.5, 0.5], ["Pt", "1b", 0.5, 0.5, 0], ["Pt", "1d", 0, 0, 0.5], ["Zn", "2g", 0, 0.5, 0.7431]], "relaxed_in": "r²SCAN", "starting_structure": "a calculated one from the Open Quantum Materials Database"}, "ground_state": {"method": "r²SCAN", "program": "our DFT code", "energy_above_hull_meV_per_atom": 89, "magnetic_order": "antiferromagnetic"}, "notes_on_the_results": {"notes": ["Within 1.5 eV of the Fermi level the density of states, per eV and atom and averaged over about 0.1 eV, is highest (1.91) at +1.45 eV. Within 1.5 eV of the Fermi level it is lowest (0.24) at +0.65 eV.", "The remaining notes are on the crystal's structure and ground state.", "Only some starts reach its moments, and DFT often gives such a metal moments that the real one lacks, so this one's may not be real."]}, "run_times": {"this_property": ["Our DFT code, r²SCAN single point with density of states (16 atoms, 200 k-points, 1,500-point k-mesh for the density of states, spin-polarised): 2.2 min on 16 vCPUs (AMD EPYC)."]}}